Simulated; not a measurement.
{"formula": "Ba2Sc2O5", "space_group": "C2/c", "property": "surface energy and band edges", "of": {"face": "(0 0 1)", "terminations": ["half a plane of Ba, with O at 0.49 Å beneath it as cut", "half a plane of Ba, with O at 0.77 Å beneath it as cut"]}, "method": {"name": "r²SCAN on a slab", "program": "dft"}, "notes": ["The cut leaves half of one plane on each side, and a face that ends in a whole plane can have very different values.", "The cut breaks 14.2 Ba–O (2.66 to 3.02 Å) and 2.6 Sc–O (1.97 Å) bonds per nm², besides 3.9 Ba–O (3.59 Å) contacts, for the two new faces together.", "The slab's two sides differ, so its energy and stress are their means, and any pair of numbers is in the order of the terminations.", "The slab is bare and stoichiometric. A learned potential (PET-OMat) chose its cut.", "The remaining notes are on the crystal's structure and ground state.", "The gap in r²SCAN is typically 20 to 30% too narrow, by our tests."], "caution": "Some of these results are doubtful; see the notes after them.", "structure": {"cell": {"a": 9.441, "b": 8.231, "c": 8.165, "beta": 91.52}, "sites": [["Ba", "8f", 0.2419, 0.4498, 0.3106], ["Sc", "8f", 0.0325, 0.2365, 0.0173], ["O", "4a", 0, 0, 0], ["O", "4c", 0.25, 0.25, 0], ["O", "4e", 0, 0.2841, 0.25], ["O", "8f", 0.1217, 0.3466, 0.5947]], "relaxed_in": "r²SCAN", "starting_structure": "a calculated one from the Materials Project", "slab": {"atoms": 108, "thickness_A": 24.5, "surface_cell": {"a": 6.26, "b": 12.53, "gamma": 82.2}}}, "values": {"mean_surface_energy_J_per_m2": null, "ionisation_energy_eV": null, "electron_affinity_eV": null}, "ground_state": {"method": "r²SCAN", "program": "dft", "energy_above_hull_meV_per_atom": 145, "magnetic_order": "none"}, "notes_on_the_results": {"notes": ["As cut, the slab has an electric field inside, from a polar cut or from charge that passes between its sides, and it wasn't relaxed. Another termination of this face needn't have one. Such a field tilts a slab's levels, and makes its energy depend on its thickness. So its figures are unreliable, and none is given as a value.", "The remaining notes are on the crystal's structure and ground state.", "Another structure of this formula, one from the Materials Project in space group Pbam, lies 127 meV per atom below the crystal."], "on_the_method": {"known_error": "None applies, since it gives no value."}}, "run_times": {"this_property": ["The learned potential PET-OMat, first guess at the structure, which DFT may not use (18 atoms): 8 s on 4 vCPUs (AMD EPYC).", "The learned potential PET-OMat, screening and relaxations of candidate slabs, 3 runs (at most 128 atoms): from 2.4 min (1 face) to 13 min (13 faces) on 16 vCPUs (AMD EPYC), summing to 20 min.", "r²SCAN single point, 16 runs: from 8 s (36 atoms, 3×3×3 k-mesh) to 8.1 min (108 atoms, 45 k-points, cell with vacuum) on 16 vCPUs, summing to 29 min.", "r²SCAN single point (18 atoms, 48 k-points): 16 s on 4 vCPUs (Intel Xeon).", "r²SCAN relaxation in a fixed cell, 6 runs (cell with vacuum): from 29 s (72 atoms, 4 k-points, 7 steps) to 2.2 min (108 atoms, 4 k-points, 27 steps) on 16 vCPUs, summing to 6.5 min.", "r²SCAN single point with band energies, 3 runs (108 atoms, cell with vacuum): from 89 s (9 k-points, bands at 14 k-points) to 1.7 min (6 k-points, bands at 14 k-points) on 16 vCPUs (AMD EPYC), summing to 4.8 min.", "r²SCAN single point with band energies, 2 runs (18 atoms, bands at 1 k-point): 8 s (18 k-points) and 9 s (30 k-points) on 4 vCPUs (Intel Xeon).", "HSE06 single point, 3 runs: from 24 s (18 atoms, 18 k-points) to 47 s (72 atoms, 2 k-points, cell with vacuum) on 16 vCPUs, summing to 1.8 min.", "Together these used 17 vCPU-hours.", "These runs were for 5 cuts of its faces together."]}}